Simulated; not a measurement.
{"formula": "BiSb3Te6", "space_group": "P2_1/m", "property": "relaxed structure and formation energy", "method": {"name": "r²SCAN+rVV10", "program": "dft", "known_error": "On compounds with a large volume per atom in our tests, it missed measured formation enthalpies by 0.06 eV per atom and volumes by 1.7% on average. Its competing phases and elements may have used any of our builds. Put on one zero, their energies agreed within 0.13 meV per atom in nine of ten, but about one magnetic run in fifty ended in another state."}, "notes": ["A learned potential took the relaxation's first steps, and DFT finished it. No distortion of lower symmetry was looked for, except any that an order of spins or orbitals brings, so the crystal may be unstable against one.", "The hull is built from a list of measured and predicted phases of these elements, in the same method. Most of those were relaxed by a learned potential and then loosely by DFT, which in a few left the potential's cell as it was.", "Without spin–orbit coupling, which lowers free atoms of Tl, Pb, Bi and Po, the cohesive energy is too high.", "A label such as Sb1 counts that element's sites, in the structure's order.", "The formation energy is relative to rhombohedral Bi, rhombohedral Sb and trigonal Te.", "Without spin–orbit coupling, the gap in r²SCAN+rVV10 of a compound of Pb, Bi or Po can be far wider than the real one, as it is in PbTe and Bi₂Te₃.", "With spin–orbit coupling a gap in r²SCAN+rVV10 is usually too narrow, so it needn't be nearer the real one than the gap without."], "caution": "Some of these results are doubtful; see the notes after them.", "structure": {"cell": {"a": 12.607, "b": 4.279, "c": 13.454, "beta": 106.85}, "sites": [["Bi", "2e", 0.1698, 0.25, 0.4765], ["Sb", "2e", 0.3565, 0.25, 0.9419], ["Sb", "2e", 0.5819, 0.25, 0.6393], ["Sb", "2e", 0.9349, 0.25, 0.1613], ["Te", "2e", 0.1313, 0.25, 0.9904], ["Te", "2e", 0.2493, 0.25, 0.2864], ["Te", "2e", 0.5726, 0.25, 0.8914], ["Te", "2e", 0.6163, 0.25, 0.4386], ["Te", "2e", 0.7408, 0.25, 0.226], ["Te", "2e", 0.9927, 0.25, 0.6297]], "relaxed_in": "r²SCAN+rVV10", "before_relaxation": {"source": "a calculated one from the Alexandria database", "space_group": "P2_1/m", "cell": {"a": 12.609, "b": 4.337, "c": 13.74, "beta": 106.2}, "sites": [["Bi", "2e", 0.1668, 0.25, 0.4703], ["Sb", "2e", 0.3567, 0.25, 0.9422], ["Sb", "2e", 0.5792, 0.25, 0.6398], ["Sb", "2e", 0.9351, 0.25, 0.1624], ["Te", "2e", 0.1283, 0.25, 0.987], ["Te", "2e", 0.2523, 0.25, 0.2848], ["Te", "2e", 0.5768, 0.25, 0.8945], ["Te", "2e", 0.6199, 0.25, 0.4434], ["Te", "2e", 0.7367, 0.25, 0.2227], ["Te", "2e", 0.9975, 0.25, 0.6316]]}}, "values": {"formation_energy_eV_per_atom": -0.129, "energy_above_hull_meV_per_atom": 38, "cohesive_energy_eV_per_atom": 2.72, "band_gap_eV": 0.42, "gap_is_direct": false, "least_direct_gap_eV": 0.67, "density_g_per_cm3": 6.41, "volume_Å3_per_atom": 34.73, "magnetic_order": "none", "formation_energy_with_spin_orbit_eV_per_atom": -0.104, "band_gap_with_spin_orbit_eV": 0.0, "states_at_fermi_level_with_spin_orbit_per_eV_per_atom": null, "dimensions_of_bonding": 3, "is_polar": false, "nearest_neighbours_Å": {"Sb–Te": 2.82, "Bi–Te": 3.01}, "neighbours": {"Bi": "6 Te at 3.01 to 3.45 Å", "Sb1": "6 Te at 2.99 to 3.10 Å [SbTe₆ octahedron, angles 86 to 94°]", "Sb2": "6 Te at 2.86 to 3.43 Å [SbTe₆ octahedron, uneven bonds, angles 83 to 94°]", "Sb3": "5 Te (1 at 2.82, 2 at 2.91 and 2 at 3.44 Å) [2 more Te at 3.83 to 3.84 Å]", "Te1": "3 Sb (2 at 2.91 and 1 at 3.09 Å)", "Te2": "2 Sb at 2.98 Å and 1 Bi at 3.01 Å", "Te3": "4 Sb (1 at 2.99, 2 at 3.04 and 1 at 3.43 Å)", "Te4": "3 Sb (1 at 2.86 and 2 at 3.22 Å) and 2 Bi at 3.37 Å", "Te5": "3 Sb (1 at 2.82 and 2 at 3.10 Å)", "Te6": "3 Bi (2 at 3.02 and 1 at 3.45 Å, the nearest two 90° apart) and 2 Sb at 3.44 Å"}, "lowest_mixture_of_other_formulas": [{"formula": "Sb2Te3", "space_group": "R-3m", "share_of_atoms": 0.75, "formation_energy_eV_per_atom": -0.128, "structure_is_from": "the Materials Project"}, {"formula": "Bi2Te3", "space_group": "R-3m", "share_of_atoms": 0.25, "formation_energy_eV_per_atom": -0.268, "structure_is_from": "the Materials Project"}], "energy_above_that_mixture_meV_per_atom": 34}, "measured": ["Measured on Bi(SbTe2)3 (alloy, R-3m): band gap 0.17 eV (FTIR absorption edge)."], "notes_on_the_results": {"notes": ["The values with spin–orbit coupling rest on a further run, with no atom moved. All the others leave it out. In our tests on four compounds of Pb, formation energies lay 0.12 eV per atom below measured enthalpies on average without the coupling, and 0.03 below with it. Its states at the Fermi level have no value with spin–orbit coupling, since the mesh of k-points doesn't resolve so few.", "With a gap as narrow as this crystal's, r²SCAN+rVV10 can put the wrong valley lowest, as it does in Ge.", "Through its 6 Te, Bi shares edges with 4 Bi and 4 Sb, and corners with 6 Sb. Through its 6 Te, Sb1 shares edges with 6 Sb, and corners with 3 Sb (Sb–Te–Sb 121 to 130°). Through its 6 Te, Sb2 shares edges with 3 Bi and 4 Sb, and corners with 2 Bi and 3 Sb (Sb–Te–Sb 121 to 130°). Through its 5 Te, Sb3 shares edges with 1 Bi and 4 Sb, and corners with 4 Bi.", "The strongest bonds, judged by their lengths, form a three-dimensional network, which would be layers without the Sb–Te bonds of 3.43 Å or more.", "The crystal lies 38 meV per atom above another structure of this formula, one from the Materials Project in space group Cm. That structure has a formation energy of −0.167 eV per atom and 33.4 Å³ per atom, and is listed with 10 atoms in its primitive cell. On its own mesh of k-points, that structure's gap is 0.4 eV in r²SCAN+rVV10 (a full calculation, which looks between those k-points, may find it up to 1 eV narrower, or closed).", "No moments survive from a start with parallel spins.", "The band gap is indirect, from a point near k = (0.5, 0.15, −0.5) to a point near k = (0.07, 0, −0.3). The least direct gap lies at a point near k = (0.48, 0, −0.35). Here k is in the reciprocal axes of the conventional cell.", "With spin–orbit coupling any gap is at most 0.04 eV."]}, "run_times": {"relaxation_and_ground_state": ["The learned potential PET-MAD, first guess at the structure, which DFT may not use (20 atoms): 10 s on 4 vCPUs (Intel Xeon).", "r²SCAN+rVV10 single point (20 atoms, 16 k-points, spin-polarised): 11 s on 16 vCPUs (AMD EPYC).", "r²SCAN+rVV10 single point (20 atoms, 18 k-points): 19 s on 4 vCPUs (AMD EPYC).", "r²SCAN+rVV10 relaxation, 2 runs (20 atoms): 38 s (56 k-points, 7 steps) and 53 s (36 k-points, 12 steps) on 16 vCPUs (AMD EPYC).", "r²SCAN+rVV10 single point with band energies, 5 runs (20 atoms, 36 k-points): from 7 s (bands at 11 k-points) to 29 s (bands at 80 k-points) on 16 vCPUs (AMD EPYC), summing to 1.7 min.", "r²SCAN+rVV10+SOC single point with band energies (20 atoms, 18 k-points, bands at 16 k-points): 33 s on 16 vCPUs (AMD EPYC).", "r²SCAN+rVV10+SOC single point with density of states (20 atoms, 36 k-points, 288-point k-mesh for the density of states): 23 min on 16 vCPUs (AMD EPYC).", "Together these used 7.1 vCPU-hours."]}}